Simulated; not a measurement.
{"formula": "La3ONS2", "space_group": "C2/m", "property": "point defect", "of": {"defect": "Pr on La's site", "site": ["La", "4i", 0.2014, 0, 0.6706]}, "method": {"name": "HSE06 supercell at one k-point, with the atoms held where r²SCAN left them after a search in PBEsol, and corrected for its size, with the 4f electrons of Pr held in the core, as many as Pr³⁺ has", "program": "VASP 6.6.1, with our DFT code for the band gap and the permittivities, and pydefect 0.10.1 for the correction", "known_error": "This sort of defect wasn't checked systematically, but donors' levels deeper than 0.1 eV were 0.3 eV from measured ones on average, and anion vacancies' 0.5 eV; any level at which the 4f shell of Pr gains or loses an electron is missing, and so is any charge that needs one."}, "notes": ["An electron that might trap itself beside it wasn't sought. Only the nearest neighbours are listed, so longer bonds may be left out.", "The remaining notes are on the crystal's structure and ground state.", "The gap in r²SCAN is typically 20 to 30% too narrow, by our tests."], "caution": "Some of these results are doubtful; see the notes after them.", "values": {"host_band_gap_eV": 2.93, "stable_charges": null, "transition_levels": [{"charges": "+1/0", "above_valence_band_eV": null, "below_conduction_band_eV": null}]}, "structure": {"cell": {"a": 15.88, "b": 4.091, "c": 10.07, "beta": 97.78}, "sites": [["La", "4i", 0.0447, 0, 0.2696], ["La", "4i", 0.2014, 0, 0.6706], ["La", "4i", 0.3854, 0, 0.0481], ["O", "4i", 0.4663, 0, 0.8565], ["N", "4i", 0.1013, 0, 0.8105], ["S", "4i", 0.2108, 0, 0.1552], ["S", "4i", 0.369, 0, 0.5235]], "relaxed_in": "r²SCAN", "starting_structure": "a calculated one, made by putting other elements into a structure from the Materials Project or the Crystallography Open Database and relaxing it with the learned potential PET-OMat"}, "ground_state": {"method": "r²SCAN", "program": "our DFT code", "energy_above_hull_meV_per_atom": 4, "magnetic_order": "none"}, "notes_on_the_results": {"notes": ["Charges from +2 to −2 were calculated, in a supercell of 56 atoms whose images lie 10.0 Å apart. There, at one mean-value k-point, away from Γ, VASP relaxed 17 defect structures with PBEsol, and then, with r²SCAN, the best at each charge that the defect held. A relaxation stops, often at its first step in the second functional, once it is predicted to gain under 4 meV more in the first or 8 meV in the second, and that gain is counted. One that runs out of steps may have up to 50 meV left. The size correction (after Kumagai and Oba) uses a static permittivity of 15.0 to 19.7 by axis. Of three sites it is on the one that is lowest at a charge of 0, by 0.00 and 0.09 eV in PBEsol. Its other charges were started only there, and on another site its levels may differ.", "VASP then ran HSE06 on three of the defect's structures and on the perfect cell, with the atoms held. Those are the states that were stable in r²SCAN or might become so, and the hybrid hasn't tested any other charge. The valence-band top is the perfect cell's highest level, moved by r²SCAN's step from its k-point to the true top, and the gap of 2.9 eV is HSE06's by our DFT code.", "The study in r²SCAN has these doubts. A hole traps itself beside it by 0.31 eV, and in the perfect crystal by 0.29 eV, so the defect hardly binds it, and the energy and levels at a charge of +1 aren't counted. The hybrid ran only on its structures, so a level beside a charge of +1 isn't settled here either.", "As the Fermi level rises through the gap, the defect's charge seems to go from +1 to 0. (+1/0) isn't settled, and came out 0.32 eV above the valence-band top and 2.60 eV below the conduction-band bottom. No negative state was found to be stable in the gap (though the crossing (0/−1) lies only 0.25 eV inside the conduction band).", "Counting from the valence-band top, the study from r²SCAN's energies, in the same gap, has (+1/0) at 0.31 eV. That study's energy at a charge of +1 isn't plain r²SCAN's, whose self-interaction tends to spread a carrier. The trapped hole's energy is taken from its orbital, as calculated in the same structure without that carrier. Not all of that study's levels are settled.", "At a charge of 0, it has 1 N at 2.28 Å and 4 S at 2.91 Å, where La had 1 N at 2.26 Å and 4 S at 2.93 Å. At a charge of +1, with one unpaired electron and 66% of the atoms' spin on one N, it has 1 N at 2.28 Å and 4 S at 2.88 to 2.93 Å, where La had 1 N at 2.26 Å and 4 S at 2.93 Å.", "With self-interaction taken out, the study in r²SCAN traps a hole 0.31 eV from the valence-band top, at a charge of +1. Methods can differ by half an eV or more on such a carrier, even on one structure.", "The 4f electrons of Pr are held in the core, so any band edge, level or trapping that they would bring is left out. Much of the conduction-band bottom lies on La, whose 4f levels r²SCAN misplaces, so the defect's levels are less sure than usual.", "HSE06 often makes so wide a gap too narrow, by a few tenths of an eV or, in the widest, by over 2 eV, so levels may lie further from one edge or both than is given, and one just inside the true gap may be missed."]}, "run_times": {"this_property": ["Our DFT code, r²SCAN single point (14 atoms, 36 k-points): 15 s on 4 vCPUs (Intel Xeon).", "Our DFT code, HSE06 single point with band energies (14 atoms, 36 k-points, bands at 3 k-points): 3.4 min on 16 vCPUs (Intel Xeon).", "Our DFT code, r²SCAN single point with band energies (14 atoms, 60 k-points, bands at 4 k-points): 25 s on 4 vCPUs (Intel Xeon).", "Our DFT code, r²SCAN DFPT Γ-point phonons, permittivity and Born charges with their ground state (14 atoms, 60 k-points, further k-points of its own for the field's response): 52 s on 16 vCPUs (AMD EPYC).", "pydefect, finite-size charge corrections, 22 runs: 2 to 5 s each on 4 vCPUs, summing to 55 s.", "Its runs, timed or not, include those on the perfect crystal, and the semilocal search for the defect's structures."]}}